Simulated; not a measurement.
{"formula": "V2NiGa", "space_group": "Immm", "property": "plasma frequency and Fermi velocity", "method": {"name": "r²SCAN", "program": "The DFT code and BoltzTraP2 26.3.1", "known_error": "In our tests on 28 metals, its plasma frequencies missed the measured ones by 13% in the median and were mostly too high, most of all in the magnets Fe and FeSn, at 1.7 and 2.6 times the measured."}, "notes": ["BoltzTraP2 interpolated the bands from 855 irreducible k-points. The sums over the Fermi surface are at 300 K, without spin–orbit coupling. The plasma frequency is Drude's, unscreened. All electrons are taken to have one mean free path λ, which isn't calculated. Correlations that make electrons heavier are left out.", "These are the figures of the magnetic order that is given, and can change much with that order.", "The remaining notes are on the crystal's structure and ground state.", "r²SCAN can give a metal moments that are too large, or that the real one lacks, and can choose the wrong order."], "values": {"plasma_frequency_eV": 3.78, "rms_fermi_velocity_1e5_m_per_s": 3.29, "resistivity_times_mean_free_path_1e-16_ohm_m2": 12.6, "lowest_plasma_frequency_eV": 2.47, "highest_plasma_frequency_eV": 4.69, "resistivity_times_mean_free_path_along_best_axis_1e-16_ohm_m2": 8.17, "resistivity_times_mean_free_path_along_worst_axis_1e-16_ohm_m2": 34.8}, "structure": {"cell": {"a": 3.273, "b": 3.802, "c": 8.237}, "sites": [["V", "4i", 0, 0, 0.2457], ["Ni", "2b", 0, 0.5, 0.5], ["Ga", "2d", 0.5, 0, 0.5]], "relaxed_in": "r²SCAN", "starting_structure": "a calculated one from the Alexandria database"}, "ground_state": {"method": "r²SCAN", "program": "dft", "energy_above_hull_meV_per_atom": 1, "magnetic_order": "antiferromagnetic"}, "notes_on_the_results": {"notes": ["The plasma frequency is 4.69 eV along b, 3.84 along a and 2.47 along c, with a root mean square of 3.78. On their own k-mesh, these sums have 0.65 states per eV and atom at the Fermi level.", "The resistivity times λ is 8.17 × 10⁻¹⁶ Ω m² along b, 11.6 along a and 34.8 along c, with a harmonic mean of 12.6."]}, "run_times": {"this_property": ["r²SCAN single point with band energies, 6 runs (8 atoms, 880 k-points, spin-polarised): from 14 s (bands at 336 k-points) to 26 s (bands at 428 k-points) on 16 vCPUs (AMD EPYC), summing to 2.0 min.", "BoltzTraP2, band interpolation and Boltzmann transport, 3 runs (8 atoms, 18 bands): from 9 s (336 irreducible k-points) to 13 s (855 irreducible k-points) on 4 vCPUs (AMD EPYC), summing to 32 s.", "Together these used 34 vCPU-minutes."]}}